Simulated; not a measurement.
{"formula": "(H3O)CF3SO3", "space_group": "P2_1/c", "property": "spin–orbit splittings at the band edges", "method": {"name": "r²SCAN with spin–orbit coupling", "program": "dft", "known_error": "In our tests on 11 semiconductors with no atom heavier than tellurium, r²SCAN's split-off energies were typically 5% under the measured ones (in Carrier and Wei, arXiv:cond-mat/0403409), while its gaps are usually too narrow, and its spin splittings have had only one test against measurement (Sakano et al., arXiv:1205.3005)."}, "notes": ["The bands, and so the gap, were made self-consistent with spin–orbit coupling, with no atom moved.", "The crystal has an inversion, which with time reversal keeps every level twofold, so no band's spins are split.", "Coordinates of k are in the reciprocal axes of the conventional cell.", "The remaining notes are on the crystal's structure and ground state.", "In a crystal of molecules, the gap in r²SCAN+rVV10 was typically 35 to 45% narrower than by G₀W₀ in our tests."], "values": {"r²SCAN_gap_without_the_coupling_eV": 7.44, "r²SCAN_gap_with_the_coupling_eV": 7.44, "valence_top_at": "zone-boundary point k = (0.5, 0, 0)", "conduction_bottom_at": "Γ", "valence_spin_splitting_meV": 0, "valence_spin_splitting_coefficient_α_eV_Å": 0, "conduction_spin_splitting_meV": 0, "conduction_spin_splitting_coefficient_α_eV_Å": 0}, "structure": {"cell": {"a": 5.704, "b": 9.746, "c": 9.383, "beta": 100.89}, "sites": [["C", "4e", 0.0425, 0.2194, 0.0086], ["H", "4e", 0.3902, 0.5492, 0.2254], ["H", "4e", 0.4865, 0.0684, 0.8547], ["H", "4e", 0.5402, 0.0879, 0.6895], ["S", "4e", 0.2754, 0.733, 0.0159], ["O", "4e", 0.2816, 0.6212, 0.9149], ["O", "4e", 0.3339, 0.6938, 0.1687], ["O", "4e", 0.3946, 0.6405, 0.4869], ["O", "4e", 0.425, 0.0513, 0.7493], ["F", "4e", 0.0654, 0.1167, 0.9183], ["F", "4e", 0.125, 0.1793, 0.1444], ["F", "4e", 0.1689, 0.1735, 0.4773]], "relaxed_in": "r²SCAN+rVV10", "starting_structure": "a measured one from the Crystallography Open Database"}, "ground_state": {"method": "r²SCAN+rVV10", "program": "dft", "energy_above_hull_meV_per_atom": 108, "magnetic_order": "none"}, "notes_on_the_results": {"notes": ["Without the coupling, neither edge is a threefold level that lies clear of the other bands, so no split-off energy is given.", "The remaining notes are on the crystal's structure and ground state.", "Its volume ends 10% smaller than in the measured structure from which it began. The calculation leaves out thermal and zero-point expansion."]}, "run_times": {"this_property": ["r²SCAN single point, 2 runs (48 atoms): 4 s (20 k-points) and 31 s (84 k-points) on 16 vCPUs.", "r²SCAN single point with band energies, 2 runs (48 atoms, 20 k-points): 10 s (bands at 20 k-points) and 13 s (bands at 76 k-points) on 16 vCPUs.", "r²SCAN+SOC single point with band energies (48 atoms, 20 k-points, with a search for the band edges over many further k-points): 49 s on 16 vCPUs (Intel Xeon).", "Together these used 29 vCPU-minutes."]}}